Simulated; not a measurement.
{"formula": "AcMg2In2", "space_group": "I4/mmm", "property": "relaxed structure and formation energy", "method": {"name": "r²SCAN", "program": "dft", "known_error": "On alloys and other crystals with few anions or none in our tests, it missed measured formation enthalpies by 0.05 eV per atom and volumes by 1.5% on average."}, "notes": ["A learned potential took the relaxation's first steps, and DFT finished it. No distortion of lower symmetry was looked for, except any that an order of spins or orbitals brings, so the crystal may be unstable against one.", "The values with spin–orbit coupling rest on a further run, with no atom moved. All the others leave it out.", "The hull is built from a list of measured and predicted phases of these elements, in the same method. Most of those were relaxed by a learned potential and then loosely by DFT, which in a few left the potential's cell as it was.", "The states at the Fermi level are averaged over about 0.1 eV.", "The formation energy is relative to fcc Ac, hcp Mg and tetragonal In.", "Actinium has no stable isotope, so this crystal is radioactive."], "caution": "Some of these results are doubtful; see the notes after them.", "values": {"formation_energy_eV_per_atom": -0.467, "energy_above_hull_meV_per_atom": 0, "cohesive_energy_eV_per_atom": 2.82, "band_gap_eV": 0.0, "states_at_fermi_level_per_eV_per_atom": 0.32, "unenhanced_sommerfeld_coefficient_mJ_per_K2_per_mol_of_atoms": 0.75, "density_g_per_cm3": 6.0, "volume_Å3_per_atom": 27.98, "magnetic_order": "none", "formation_energy_with_spin_orbit_eV_per_atom": -0.47, "band_gap_with_spin_orbit_eV": 0.0, "states_at_fermi_level_with_spin_orbit_per_eV_per_atom": 0.32, "dimensions_of_bonding": 3, "is_polar": false, "nearest_neighbours_Å": {"In–In": 2.83, "Mg–In": 2.92, "Ac–In": 3.63}, "neighbours": {"Ac": "8 In at 3.63 Å and 8 Mg at 3.93 Å", "Mg": "4 In at 2.92 Å, 4 Mg at 3.34 Å and 4 Ac at 3.93 Å [distorted cuboctahedron]", "In": "1 In at 2.83 Å, 4 Mg at 2.92 Å and 4 Ac at 3.63 Å"}, "lowest_mixture_of_other_formulas": [{"formula": "AcMg4In2", "space_group": "R-3m", "share_of_atoms": 0.7, "formation_energy_eV_per_atom": -0.315, "structure_is_from": "OQMD"}, {"formula": "AcIn2", "space_group": "P6_3/mmc", "share_of_atoms": 0.3, "formation_energy_eV_per_atom": -0.651, "structure_is_by_analogy": true}], "energy_above_that_mixture_meV_per_atom": -51}, "structure": {"cell": {"a": 4.722, "c": 12.548}, "sites": [["Ac", "2a", 0, 0, 0], ["Mg", "4d", 0, 0.5, 0.25], ["In", "4e", 0, 0, 0.3873]], "relaxed_in": "r²SCAN", "before_relaxation": {"source": "a guess, made by putting other elements into another crystal's structure, and relaxing or resizing it with learned potentials", "space_group": "I4/mmm", "cell": {"a": 4.734, "c": 12.616}, "sites": [["Ac", "2a", 0, 0, 0], ["Mg", "4d", 0, 0.5, 0.25], ["In", "4e", 0, 0, 0.3875]]}}, "notes_on_the_results": {"notes": ["Learned potentials relaxed some other structures of this formula and put them higher, and DFT didn't calculate them, so one may still be lower. The nearest is in space group P4/nmm, and is estimated to lie about 40 meV per atom higher.", "The relaxed crystal is itself among the listed phases, one built by analogy with a form of AcNi₂In₂.", "No lower state came from starting with parallel or opposed spins."]}, "run_times": {"relaxation_and_ground_state": ["The learned potential PET-MAD, first guess at the structure, which DFT may not use (5 atoms): 9 s on 4 vCPUs (AMD EPYC).", "r²SCAN single point, 9 runs: from 3 s (5 atoms, 243 k-points, light settings) to 27 s (10 atoms, 128 k-points, spin-polarised, light settings) on 4 vCPUs (AMD EPYC), summing to 96 s.", "r²SCAN single point (10 atoms, 144 k-points, spin-polarised, light settings): 11 s on 16 vCPUs (AMD EPYC).", "r²SCAN relaxation (5 atoms, 256 k-points, 4 steps): 15 s on 4 vCPUs (AMD EPYC).", "r²SCAN single point with band energies (5 atoms, 400 k-points, bands at 153 k-points): 10 s on 4 vCPUs (AMD EPYC).", "r²SCAN single point with density of states (5 atoms, 147 k-points, 1,176-point k-mesh for the density of states): 7 s on 4 vCPUs (AMD EPYC).", "r²SCAN+SOC single point with density of states (5 atoms, 147 k-points, 1,176-point k-mesh for the density of states): 33 s on 16 vCPUs (Intel Xeon).", "Together these used 21 vCPU-minutes."]}}